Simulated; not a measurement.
{"material": "amorphous Si₇₇C₁₅N₈ at 2.484 g/cm³", "family": "covalent amorphous films", "design": {"base": "Si", "second": "N", "second_percent": 8, "third": "C", "third_percent": 15, "fourth": null, "fourth_percent": 0, "packing": 101}, "nominal_atomic_percent": {"C": 15.0, "N": 8.0, "Si": 77.0}, "method": "One cell of this glass, which learned potentials quenched from the melt and DFT then relaxed. One cell's values scatter about the glass's. Springs hindered gas molecules from forming while it was hot, and where there is Si they also hinder any O from bonding to C or H. The density is an input. So fast a quench leaves far more dangling bonds than a real film has, and the composition may really crystallise or unmix. VASP then calculated the cells in r²SCAN+rVV10 at one k-point, without spin. A cell counts as relaxed if no force is over 0.15 eV/Å. A learned potential proposes how the ions follow a strain or a field, and directions in which it slides are pinned. That can leave one cell's modulus a fifth too high. The moduli are Voigt's averages, an upper bound. Neighbours are counted within 0.4 Å of the sum of their covalent radii but not across four-membered rings, and their means are over the atoms other than hydrogen. The mean bond length averages each kind of bond's median, and leaves out bonds to hydrogen. The formation energy is from the elements' crystals and molecules, whose runs had their own cutoff and k-meshes, with no correction. The electrons' responses are plain r²SCAN's. The spectrum is of independent electrons on a finer mesh, with the empty bands raised by HSE06's shift. The index is at 633 nm, from ε∞ in a finite field, with that spectrum's dispersion. A defect's absorption can pull a cell's index below √ε∞.", "check_against_measurements": {"summary": "Against measurements on deposited films, at their measured densities, this method's mean error, and its root-mean-square error in a change, were: Young's modulus 15% high and 31% (9 cases, and 4 with no value); index 31% high and 76% (10 cases, and 7 with no value); dielectric constant κ 4% low and 23% (13 cases, and 1 with no value). Over amorphous materials of all sorts, they were 1% high and 2% for 50 bond lengths, and 1% high and 13% for 53 coordination numbers. The index did no better than predicting no change. No formation energy or thermal conductivity was compared.", "properties": {"Young's modulus": {"bar": "missed, with an error in a change of 31%, against a bar of 22% and 143% for predicting no change", "least_change_taken_as_resolved": "37%"}, "dielectric constant κ": {"bar": "missed, with an error in a change of 23%, against a bar of 15% and 40% for predicting no change", "least_change_taken_as_resolved": "27%"}, "mean bond length": {"bar": "missed, with an error in a change of 2.7% among films, against a bar of 2% and 22% for predicting no change", "least_change_taken_as_resolved": "4%"}, "mean coordination number": {"bar": "missed, with an error in a change of 13% (15% among films), against a bar of 10% and 69% for predicting no change", "least_change_taken_as_resolved": "17%"}}, "failed": {"refractive index": "an error in a change of 76%, against a bar of 3.5% and 18% for predicting no change"}}, "atoms_in_the_cell": {"C": 15, "N": 8, "Si": 77}, "density_g_per_cm3": 2.484, "youngs_modulus_gpa": 151.486, "mean_coordination": 3.88, "mean_bond_length_angstrom": 2.164, "formation_energy_ev_per_atom": 0.083, "pressure_gpa": -3.17, "bulk_modulus_gpa": 92.8, "shear_modulus_gpa": 61.683, "failures": [], "structure_from_the_learned_potential": {"cubic_cell_side_angstrom": 11.795, "positions_angstrom": {"C": [[3.117, 7.796, 8.134], [3.438, 10.063, 5.768], [6.429, 4.371, 3.394], [6.298, 1.455, 3.338], [2.586, 7.014, 5.227], [2.216, 4.927, 7.611], [3.974, 1.461, 5.394], [0.519, 9.089, 6.614], [9.412, 7.823, 6.843], [4.459, 4.451, 5.534], [0.121, 6.954, 8.853], [3.668, 3.137, 2.715], [7.168, 5.722, 5.996], [6.883, 2.533, 6.172], [4.539, 2.909, 8.2]], "N": [[11.788, 6.191, 6.026], [1.694, 3.992, 4.925], [4.389, 11.724, 7.811], [6.295, 11.442, 5.788], [5.951, 3.066, 0.84], [2.214, 5.98, 10.465], [2.015, 1.722, 7.473], [1.396, 0.403, 5.04]], "Si": [[8.769, 6.007, 6.73], [5.943, 0.112, 2.058], [0.152, 11.743, 3.907], [6.404, 2.521, 8.156], [10.765, 2.284, 6.393], [11.33, 7.533, 7.107], [6.245, 7.902, 2.152], [11.783, 11.564, 0.156], [8.052, 11.246, 6.093], [5.174, 6.603, 10.318], [2.21, 7.556, 3.432], [0.028, 10.624, 7.713], [3.725, 1.448, 7.258], [11.035, 5.35, 9.499], [7.151, 4.256, 0.305], [1.572, 5.909, 1.892], [10.955, 2.013, 2.904], [8.097, 4.13, 2.514], [9.755, 5.727, 3.031], [5.841, 1.24, 5.147], [6.63, 0.687, 9.818], [0.487, 1.992, 0.9], [4.795, 6.806, 7.958], [6.201, 7.199, 5.796], [3.48, 11.247, 2.573], [11.131, 3.241, 8.482], [0.103, 8.229, 10.325], [1.627, 3.191, 8.379], [0.786, 0.8, 6.628], [10.501, 5.282, 5.257], [11.411, 4.557, 1.952], [10.04, 7.849, 2.067], [1.602, 5.506, 5.905], [8.912, 0.227, 10.114], [3.032, 11.615, 4.85], [4.063, 4.551, 7.345], [4.971, 10.577, 6.59], [1.132, 10.675, 2.018], [0.238, 8.748, 3.029], [3.474, 1.379, 11.425], [11.198, 3.847, 11.519], [7.752, 3.725, 9.815], [9.387, 10.879, 8.124], [8.803, 5.638, 9.106], [4.763, 11.017, 9.345], [6.364, 4.231, 5.323], [4.277, 6.254, 4.934], [9.533, 10.833, 0.239], [11.327, 9.698, 5.032], [2.939, 10.987, 10.801], [1.656, 7.142, 11.657], [9.712, 2.473, 10.201], [2.471, 8.64, 6.426], [6.796, 6.747, 0.101], [5.348, 5.868, 2.88], [0.046, 3.413, 4.611], [9.965, 8.534, 11.611], [5.552, 2.959, 2.566], [3.243, 8.884, 0.047], [0.8, 10.485, 9.96], [1.941, 6.406, 8.79], [3.569, 4.775, 1.655], [5.746, 1.467, 0.1], [8.436, 8.731, 8.254], [3.597, 5.029, 11.017], [3.324, 3.228, 4.625], [8.351, 1.711, 3.201], [8.207, 11.16, 2.2], [9.081, 9.142, 5.396], [8.325, 7.565, 10.334], [8.579, 1.74, 5.587], [8.247, 8.94, 3.147], [6.21, 8.758, 7.464], [3.462, 3.038, 9.8], [4.129, 8.666, 9.55], [4.023, 8.874, 2.265], [2.731, 1.765, 1.779]]}}, "structure_relaxed_by_dft": {"cubic_cell_side_angstrom": 11.795, "positions_angstrom": {"C": [[3.086, 7.843, 8.133], [3.472, 10.081, 5.776], [6.409, 4.391, 3.376], [6.39, 1.506, 3.368], [2.576, 7.019, 5.246], [2.209, 4.939, 7.629], [4.021, 1.495, 5.426], [0.525, 9.08, 6.584], [9.414, 7.834, 6.83], [4.462, 4.468, 5.535], [0.102, 6.961, 8.838], [3.658, 3.076, 2.693], [7.163, 5.741, 5.99], [6.911, 2.562, 6.194], [4.543, 2.944, 8.223]], "N": [[11.791, 6.187, 6.014], [1.702, 3.989, 4.931], [4.44, 11.74, 7.822], [6.325, 11.47, 5.793], [5.957, 3.047, 0.821], [2.199, 6.016, 10.484], [2.036, 1.722, 7.464], [1.465, 0.428, 4.991]], "Si": [[8.779, 6.009, 6.719], [6.039, 0.137, 2.129], [0.332, 11.626, 3.814], [6.409, 2.556, 8.159], [10.79, 2.276, 6.39], [11.335, 7.535, 7.089], [6.18, 7.908, 2.139], [11.669, 11.509, 0.134], [8.082, 11.277, 6.08], [5.036, 6.754, 10.408], [2.142, 7.591, 3.486], [0.056, 10.621, 7.661], [3.754, 1.467, 7.271], [11.044, 5.342, 9.477], [7.155, 4.265, 0.322], [1.573, 5.931, 1.928], [10.973, 1.892, 2.915], [8.094, 4.115, 2.525], [9.725, 5.675, 3.014], [5.88, 1.275, 5.159], [6.685, 0.753, 9.799], [0.521, 1.899, 0.901], [4.794, 6.826, 7.999], [6.189, 7.206, 5.795], [3.789, 11.331, 2.665], [11.144, 3.24, 8.484], [0.059, 8.22, 10.314], [1.641, 3.194, 8.384], [0.822, 0.797, 6.594], [10.502, 5.306, 5.229], [11.431, 4.561, 1.934], [9.915, 7.741, 2.018], [1.608, 5.51, 5.914], [8.936, 0.218, 10.073], [3.117, 11.657, 4.871], [4.054, 4.572, 7.348], [5.019, 10.571, 6.582], [1.007, 10.336, 1.81], [0.056, 8.61, 3.034], [3.549, 1.272, 11.354], [11.252, 3.803, 11.511], [7.771, 3.727, 9.829], [9.433, 10.887, 8.093], [8.806, 5.633, 9.09], [4.873, 11.01, 9.325], [6.367, 4.245, 5.315], [4.266, 6.27, 4.929], [9.44, 10.792, 0.194], [11.314, 9.695, 5.008], [2.926, 10.871, 10.709], [1.598, 7.164, 11.681], [9.733, 2.455, 10.206], [2.477, 8.656, 6.409], [6.778, 6.777, 0.083], [5.304, 5.862, 2.87], [0.038, 3.43, 4.596], [9.922, 8.5, 11.581], [5.559, 2.944, 2.567], [2.745, 9.169, 0.533], [0.74, 10.48, 9.932], [1.928, 6.43, 8.794], [3.547, 4.744, 1.652], [5.791, 1.43, 0.106], [8.451, 8.756, 8.248], [3.577, 5.035, 11.035], [3.331, 3.214, 4.634], [8.426, 1.804, 3.226], [8.26, 11.172, 2.22], [9.056, 9.161, 5.381], [8.289, 7.564, 10.284], [8.612, 1.774, 5.595], [8.209, 8.915, 3.135], [6.227, 8.775, 7.458], [3.471, 3.023, 9.822], [4.077, 8.74, 9.505], [3.969, 8.954, 2.452], [2.784, 1.623, 1.728]]}}, "run_times": ["melt and quenches on learned NEPs in LAMMPS, and an anneal on PET-MAD-S 1.6, 6 runs (100 atoms): 4,718 to 4,993 s each on 4 vCPUs (AMD EPYC).", "r²SCAN+rVV10 relaxation in VASP, 6 runs (100 atoms): 425 to 2,288 s each on 16 vCPUs (AMD EPYC, Intel Xeon).", "r²SCAN response to a field in VASP, 4 runs (100 atoms): 1,992 to 3,637 s each on 16 vCPUs (AMD EPYC).", "r²SCAN+rVV10 force constants in VASP, 4 runs (100 atoms): 725 to 1,341 s each on 16 vCPUs (AMD EPYC).", "r²SCAN+rVV10 elastic constants in VASP, 6 runs (100 atoms): 884 to 1,298 s each on 16 vCPUs (AMD EPYC, Intel Xeon).", "HSE06 levels in VASP, 4 runs (100 atoms): 106 to 172 s each on 16 vCPUs (AMD EPYC, Intel Xeon).", "r²SCAN optical spectrum in VASP, 4 runs (100 atoms): 484 to 818 s each on 16 vCPUs (AMD EPYC, Intel Xeon)."]}